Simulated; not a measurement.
{"formula": "Ba8Sb3PI4", "space_group": "R-3m", "property": "Mössbauer parameters", "of": {"nucleus": "121Sb"}, "method": {"name": "r²SCAN+rVV10", "program": "dft", "known_error": "In our tests its isomer shifts missed 16 measured ones by 0.5 mm/s on average, and its quadrupole couplings missed 83 measured ones of various elements, three of them Sb's, by 10% in the median."}, "notes": ["The parameters are for atoms at rest. Velocities are for the γ ray of 37.13 keV. The coupling is eQVzz, for the ground level's tabulated quadrupole moment Q of −543 mb (Stone, IAEA, INDC(NDS)-0833, 2021).", "The isomer shift is against InSb, from the density at the nucleus by a straight line that is fitted to the measured shifts of 16 sites. In our tests that line put InSb itself at +0.47 mm/s, and not at zero. How well it ranks similar crystals hasn't been tested.", "Spin–orbit coupling is left out, which can move the gradients at and beside Sb and I. In our tests it moved some heavy elements' by next to nothing, and Bi's in Bi₂Se₃ by over half.", "The remaining notes are on the crystal's structure and ground state.", "Without spin–orbit coupling, a narrow gap in r²SCAN+rVV10 of a compound of Sb, Te, Hg or Tl can be too wide as well as too narrow.", "With spin–orbit coupling a gap in r²SCAN+rVV10 is usually too narrow, so it needn't be nearer the real one than the gap without."], "values": {"sites": {"Sb": {"isomer_shift_mm_per_s": 1.16, "quadrupole_coupling_mm_per_s": -2.05, "Vzz_1e21_V_per_m2": 4.67, "asymmetry": 0.46, "Vzz_axis": "along c"}}}, "structure": {"cell": {"a": 9.94, "c": 24.642}, "sites": [["Ba", "6c", 0, 0, 0.2398], ["Ba", "18h", 0.1603, 0.8397, 0.5706], ["Sb", "9d", 0.5, 0, 0.5], ["P", "3b", 0, 0, 0.5], ["I", "3a", 0, 0, 0], ["I", "9e", 0.5, 0, 0]], "relaxed_in": "r²SCAN+rVV10", "starting_structure": "a calculated one from the Alexandria database"}, "ground_state": {"method": "r²SCAN+rVV10", "program": "dft", "energy_above_hull_meV_per_atom": 10, "magnetic_order": "none"}, "notes_on_the_results": {"notes": ["By Löwdin's projections, Sb's valence shell holds 1.51 s and 4.05 p electrons, of which the p orbital along the axis of Vzz holds 1.36 electrons, and the two across it 1.34 each on average. These counts move charge from anions to cations, so they compare only between sites with like neighbours, and to about 0.03 electron. In our tests an imbalance of under 0.2 electron followed the gradient poorly. In a few test crystals an s electron was worth about −19 mm/s of shift, and a p electron +1."]}, "run_times": {"this_property": ["r²SCAN+rVV10 single point with electric field gradients (16 atoms, 4×4×4 k-mesh): 47 s on 4 vCPUs (Intel Xeon).", "r²SCAN+rVV10 single point (16 atoms, 4×4×4 k-mesh): 63 s on 4 vCPUs (Intel Xeon).", "Together these used 7.3 vCPU-minutes."]}}